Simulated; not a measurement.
{"formula": "CdZn4Se5", "space_group": "I-4m2", "property": "band gap", "method": {"name": "HSE06, without phonons or spin–orbit coupling, but for the values that name the coupling", "program": "dft", "known_error": "In our tests on 150 semiconductors to which it gave 1 to 4 eV, HSE06 missed the measured gap by 0.3 eV on average, and was up to about 1 eV too narrow in ionic ones."}, "notes": ["The change that spin–orbit coupling makes to the gap is from HSE06 made self-consistent with it.", "In our tests on 16 gaps under 4 eV, HSE06 with the coupling was 0.2 eV narrower than measured on average, and it can be 1 eV narrower in an ionic crystal."], "caution": "The crystal's structure or ground state is in some doubt; see the notes after the results.", "values": {"band_gap_eV": 2.11, "gap_type": "direct", "valence_top_at": "Γ", "conduction_bottom_at": "Γ", "least_direct_gap_eV": 2.11, "band_gap_with_spin_orbit_eV": 1.98, "least_direct_gap_with_spin_orbit_eV": 1.98}, "measured": ["Measured on Cd0.2Zn0.8Se (alloy, zincblende, F-43m): band gap 2.37 eV (film, 300 K, spectroscopic ellipsometry)."], "structure": {"cell": {"a": 4.058, "c": 28.981}, "sites": [["Cd", "2a", 0, 0, 0], ["Zn", "4e", 0, 0, 0.2019], ["Zn", "4e", 0, 0, 0.3944], ["Se", "2c", 0, 0.5, 0.25], ["Se", "4f", 0, 0.5, 0.0578], ["Se", "4f", 0, 0.5, 0.6538]], "relaxed_in": "r²SCAN", "starting_structure": "a calculated one from the Materials Project"}, "ground_state": {"method": "r²SCAN", "program": "dft", "energy_above_hull_meV_per_atom": 9, "band_gap_eV": 1.59, "magnetic_order": "none"}, "notes_on_the_results": {"notes": ["The remaining notes are on the crystal's structure and ground state.", "Learned potentials relaxed some other structures of this formula and put them higher, and DFT didn't calculate them, so one may still be lower."]}, "run_times": {"this_property": ["HSE06 single point with band energies (10 atoms, 49 k-points, bands at 1 k-point): 45 s on 16 vCPUs (AMD EPYC).", "r²SCAN+SOC single point with band energies (10 atoms, 25 k-points, with a search for the band edges): 1.7 min on 16 vCPUs (AMD EPYC).", "HSE06+SOC single point (10 atoms, 49 k-points): 7.7 min on 16 vCPUs (AMD EPYC).", "Together these used 2.7 vCPU-hours."]}}